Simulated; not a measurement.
{"formula": "NaFeMo2O8", "space_group": "C2/c", "property": "electric field gradients and quadrupole couplings", "method": {"name": "r²SCAN+U (U = 2.5 eV on Fe and 2.7 eV on Mo)", "program": "dft", "known_error": "In our tests on 74 crystals, none a known magnet or with a U, 83 quadrupole couplings lay typically 10% from the measured ones, but small ones can be far off, and in four salts with nearly degenerate d orbitals Fe's Mössbauer splittings were mostly 1.6 to 3 times too large."}, "notes": ["The gradients are for atoms at rest. Vzz is the tensor's principal value of largest size. A coupling is the size of eQVzz/h, for the isotope's tabulated quadrupole moment Q (Stone, IAEA, INDC(NDS)-0833, 2021). A site's number counts its element's sites in the structure's order.", "The gradients are those of the magnetic state, whose order, uneven filling of the orbitals or slight distortion can give a site a gradient or an asymmetry that the structure's symmetry forbids. Where it makes a site's atoms differ, the largest is given. An NQR line leaves out the hyperfine field of that order, which would split it.", "The remaining notes are on the crystal's structure and ground state.", "In our tests on oxides, the gap in r²SCAN with a U missed measured ones by 0.5 eV on average, and was about as often too wide as too narrow.", "r²SCAN+U can choose the wrong magnetic order, or give one to a crystal that really has none."], "structure": {"cell": {"a": 9.894, "b": 5.265, "c": 13.617, "beta": 91.03}, "sites": [["Na", "4e", 0, 0.0755, 0.25], ["Fe", "4a", 0, 0, 0], ["Mo", "8f", 0.1778, 0.4644, 0.6194], ["O", "8f", 0.0792, 0.1773, 0.6182], ["O", "8f", 0.103, 0.317, 0.0369], ["O", "8f", 0.1512, 0.1002, 0.4148], ["O", "8f", 0.1723, 0.3976, 0.2339]], "relaxed_in": "r²SCAN+U (U = 2.5 eV on Fe and 2.7 eV on Mo)", "starting_structure": "a calculated one from the Materials Project"}, "values": {"sites": {"Na": {"Vzz_1e21_V_per_m2": 0.52, "asymmetry": 0.65, "Vzz_axis": "at 78° to its shortest bond (to O)", "isotope": "23Na", "quadrupole_coupling_size_MHz": 1.3, "highest_NQR_line_MHz": 0.694}, "Fe": {"Vzz_1e21_V_per_m2": 1.75, "asymmetry": 0.8}, "Mo": {"Vzz_1e21_V_per_m2": 4.93, "asymmetry": 0.33, "isotope": "95Mo", "quadrupole_coupling_size_MHz": 2.62, "highest_NQR_line_MHz": 0.771}, "O1": {"Vzz_1e21_V_per_m2": 3.94, "asymmetry": 0.37, "isotope": "17O", "quadrupole_coupling_size_MHz": 2.44, "highest_NQR_line_MHz": 0.713}, "O2": {"Vzz_1e21_V_per_m2": 3.91, "asymmetry": 0.44, "isotope": "17O", "quadrupole_coupling_size_MHz": 2.42, "highest_NQR_line_MHz": 0.701}, "O3": {"Vzz_1e21_V_per_m2": 4.41, "asymmetry": 0.14, "isotope": "17O", "quadrupole_coupling_size_MHz": 2.73, "highest_NQR_line_MHz": 0.816}, "O4": {"Vzz_1e21_V_per_m2": 1.0, "asymmetry": 0.63, "isotope": "17O", "quadrupole_coupling_size_MHz": 0.616, "highest_NQR_line_MHz": 0.173}}}, "ground_state": {"method": "r²SCAN+U", "program": "dft", "energy_above_hull_meV_per_atom": 2, "magnetic_order": "antiferromagnetic"}, "run_times": {"this_property": ["r²SCAN+U single point with electric field gradients (96 atoms, 32 k-points, spin-polarised): 4.7 min on 16 vCPUs (AMD EPYC)."]}}